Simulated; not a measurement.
{"formula": "BaTiSiO5", "space_group": "C2/c", "property": "band gap", "method": {"name": "HSE06, without phonons or spin–orbit coupling, but for the values that name the coupling", "program": "dft"}, "notes": ["Coordinates of k are in the reciprocal axes of the conventional cell."], "values": {"band_gap_eV": 4.13, "gap_type": "indirect", "valence_top_at": "zone-boundary point k = (0, 1, 0)", "conduction_bottom_at": "zone-boundary point k = (0.5, 0.5, 0)", "least_direct_gap_eV": 4.16, "least_direct_gap_at": "zone-boundary point k = (0.5, 0.5, 0)", "band_gap_with_spin_orbit_eV": 4.12}, "structure": {"cell": {"a": 6.875, "b": 9.165, "c": 7.211, "beta": 113.52}, "sites": [["Ba", "4e", 0, 0.3342, 0.25], ["Ti", "4a", 0, 0, 0], ["Si", "4e", 0, 0.692, 0.25], ["O", "4e", 0, 0.0535, 0.25], ["O", "8f", 0.0837, 0.2029, 0.6112], ["O", "8f", 0.1923, 0.4154, 0.8966]], "relaxed_in": "r²SCAN", "starting_structure": "a calculated one from the Alexandria database"}, "ground_state": {"method": "r²SCAN", "program": "dft", "energy_above_hull_meV_per_atom": 70, "band_gap_eV": 2.96, "magnetic_order": "none"}, "notes_on_the_results": {"notes": ["The gap with spin–orbit coupling is HSE06's, less the 0.01 eV that the coupling takes from the gap in r²SCAN on this structure."], "on_the_method": {"known_error": "In our tests on 35 oxides of early transition metals to which it gave over 4 eV, HSE06's gap was always wider than the measured one, mostly an edge of absorption, by 1.0 eV on average."}}, "run_times": {"this_property": ["HSE06 single point with band energies (16 atoms, 45 k-points, bands at 6 k-points): 18 s on 16 vCPUs (AMD EPYC).", "r²SCAN+SOC single point with band energies (16 atoms, 45 k-points, with a search for the band edges over many further k-points): 20 s on 16 vCPUs (AMD EPYC).", "Together these used 10 vCPU-minutes.", "Of these, the runs added for a study of the band edges with spin–orbit coupling (methods run: r²SCAN+SOC) used 5.3 vCPU-minutes.", "A calculation may also rest on runs that weren't added for it."]}}